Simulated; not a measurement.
{"formula": "C6H14AgClN2O4", "space_group": "P2_1/m", "property": "band gap", "method": {"name": "HSE06, without phonons or spin–orbit coupling, but for the values that name the coupling", "program": "dft"}, "notes": ["HSE06's band edges were sought on its k-mesh, at points where the ground state's bands lie at or near their edges, and where its own levels pointed to a narrower gap. So a place that symmetry doesn't fix is usually taken from those bands, and is only rough.", "Coordinates of k are in the reciprocal axes of the conventional cell."], "structure": {"cell": {"a": 6.211, "b": 9.758, "c": 8.314, "beta": 107.01}, "sites": [["Ag", "2a", 0, 0, 0], ["C", "2e", 0.2537, 0.25, 0.2554], ["C", "2e", 0.6882, 0.25, 0.1935], ["C", "4f", 0.3947, 0.1204, 0.2828], ["C", "4f", 0.4544, 0.6205, 0.8316], ["O", "2e", 0.0982, 0.25, 0.8217], ["O", "2e", 0.4313, 0.25, 0.7361], ["O", "4f", 0.1084, 0.1281, 0.5782], ["N", "4f", 0.2416, 0.0002, 0.2455], ["H", "2e", 0.1428, 0.25, 0.3351], ["H", "2e", 0.148, 0.25, 0.1238], ["H", "2e", 0.7882, 0.25, 0.1049], ["H", "2e", 0.8068, 0.25, 0.3202], ["H", "4f", 0.1535, 0.5062, 0.3314], ["H", "4f", 0.3352, 0.5872, 0.2577], ["H", "4f", 0.3464, 0.5297, 0.8078], ["H", "4f", 0.438, 0.1157, 0.038], ["H", "4f", 0.4991, 0.115, 0.4147], ["Cl", "2e", 0.1858, 0.25, 0.678]], "relaxed_in": "r²SCAN+rVV10", "starting_structure": "a measured one from the Crystallography Open Database"}, "values": {"band_gap_eV": 6.02, "gap_type": "indirect", "valence_top_at": "zone-boundary point k = (0.5, 0, −0.5)", "conduction_bottom_at": "near k = (0.24, 0, 0.13)", "least_direct_gap_eV": 6.12, "least_direct_gap_at": "near k = (0.18, 0, 0.17)", "band_gap_with_spin_orbit_eV": 6.0}, "ground_state": {"method": "r²SCAN+rVV10", "program": "dft", "energy_above_hull_meV_per_atom": 445, "band_gap_eV": 4.8, "magnetic_order": "none"}, "notes_on_the_results": {"notes": ["The gap with spin–orbit coupling is HSE06's, less the 0.02 eV that the coupling takes from the gap in r²SCAN on this structure.", "The remaining notes are on the crystal's structure and ground state.", "Its volume ends 5% smaller than in the measured structure from which it began. The calculation leaves out thermal and zero-point expansion."], "on_the_method": {"known_error": "In our tests on 19 crystals other than halides to which it gave over 6 eV, HSE06 missed the measured gap, mostly an edge of absorption, by 0.65 eV on average, and was usually too narrow."}}, "run_times": {"this_property": ["HSE06 single point with band energies (56 atoms, 12 k-points, bands at 9 k-points): 50 s on 16 vCPUs (AMD EPYC).", "r²SCAN single point, 2 runs (56 atoms): 6 s (20 k-points) and 16 s (80 k-points) on 16 vCPUs (AMD EPYC).", "r²SCAN single point with band energies, 2 runs (56 atoms, 20 k-points): 13 s (bands at 33 k-points) and 22 s (bands at 72 k-points) on 16 vCPUs (AMD EPYC).", "r²SCAN+SOC single point with band energies (56 atoms, 20 k-points, with a search for the band edges over many further k-points): 34 s on 16 vCPUs (AMD EPYC).", "Together these used 38 vCPU-minutes.", "Of these, the runs added for a study of the band edges with spin–orbit coupling (methods run: r²SCAN, r²SCAN+SOC) used 24 vCPU-minutes.", "A calculation may also rest on runs that weren't added for it."]}}